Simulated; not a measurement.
{"formula": "Y4C5", "space_group": "Pbam", "property": "dilute substitutional solute", "of": {"solute": "P"}, "method": {"name": "r²SCAN supercell, relaxed in a fixed cell and corrected for its strain", "program": "dft", "known_error": "In pure non-magnetic metals, plain r²SCAN missed 22 measured heats of solution by 0.13 eV on average and up to 0.5, 32 changes of volume by 0.6 Å³ and up to 3.8, with transition metals' the worst, and 18 bindings with a vacancy by 0.07 eV and up to 0.2, and all three heats at saturation were 0.3 to 0.7 eV too high; no compound was checked."}, "notes": ["One atom of P took the place of one of C or Y in a supercell of 72 atoms that repeats every 9.9 Å, and the atoms were relaxed in the fixed cell. Each of five unlike sites was calculated.", "An element's sites are numbered in the order in which the structure lists them."], "caution": "Some of these results are doubtful; see the notes after them.", "values": {"replaces": "C", "site": ["C", "2a", 0, 0, 0], "heat_of_solution_from_its_element_eV": -2.52, "chemical_potential_of_the_replaced_atom_for_that_heat_from_its_element_eV": -0.58, "heat_of_solution_at_saturation_eV": 0.89, "change_of_volume_Å3_per_solute_atom": 8.7}, "structure": {"cell": {"a": 6.592, "b": 11.963, "c": 3.673}, "sites": [["Y", "4g", 0.1067, 0.1957, 0], ["Y", "4h", 0.2434, 0.9574, 0.5], ["C", "2a", 0, 0, 0], ["C", "4h", 0.0992, 0.656, 0.5], ["C", "4h", 0.1387, 0.7645, 0.5]], "relaxed_in": "r²SCAN", "starting_structure": "a calculated one from the Materials Project"}, "ground_state": {"method": "r²SCAN", "program": "dft", "energy_above_hull_meV_per_atom": 0, "magnetic_order": "none"}, "notes_on_the_results": {"notes": ["Its heat of solution on C1 is −2.52 eV, counted from black P (space group Cmce; measured enthalpies usually start from red P or else from white P, which lies higher), so dissolving it gives off heat. That is for the growth of the host that favours the solute most, with a chemical potential, counted from the element at 0 K, of −0.58 eV for C, in equilibrium with solid Y₃C₄ from the Materials Project and solid Y₂C from the Materials Project. The heat would be −1.55 eV on C2, −0.24 eV on C3, 2.45 eV on Y2 and 2.72 eV on Y1, in the growth that favours each. At saturation the heat on C1 is 0.89 eV, with chemical potentials, counted from the elements at 0 K, of −3.40 eV for P and −0.58 eV for C, in equilibrium with solid Y₃C₄ from the Materials Project, solid Y₂C from the Materials Project and solid YP from the Materials Project. The higher the heat at saturation, the less dissolves.", "With the P on C1, relaxing moves the nearest atoms: 6 Y by 0.12 to 0.26 Å outwards. The P ends 0.12 Å off the site, and as nearest neighbours has 6 Y at 2.62 to 2.69 Å. By the cell's stress and the host's bulk modulus, each atom of P would swell the crystal by 8.7 Å³, or 54% of a mean atom's volume. For the fixed cell's strain, 0.02 eV has been taken off its energy there. The solute is set against the supercell relaxed without it, which lies 0.15 eV under the undistorted crystal. This state has no moments, and no run started with one on the solute.", "On C2 the P would change the volume by +9.2 Å³, and has 1 C at 1.74 Å. On C3 it would change the volume by +12.6 Å³, and has 1 C at 1.70 Å. On Y2 it would change the volume by +0.2 Å³, ends 0.75 Å off the site, and has 2 C at 1.91 Å. On Y1 it would change the volume by +2.8 Å³, ends 1.01 Å off the site, and has 1 C at 1.72 Å.", "No site between the atoms was calculated. Each cell was relaxed again after the P had been pushed 0.3 Å off its place, so that no symmetry could hold it. That lowered the cell's energy by 0.14 eV for the lone P on C1, and the results above are for that form. A lower form may still have been missed. Zero-point motion and the entropy of vibrations are left out."]}, "run_times": {"this_property": ["Choice of a supercell: 2 s on 16 vCPUs (AMD EPYC).", "r²SCAN single point, 15 runs: from 12 s (18 atoms, 512 k-points) to 4.7 min (72 atoms, 128 k-points) on 16 vCPUs (AMD EPYC), summing to 37 min.", "r²SCAN relaxation in a fixed cell, 16 runs (72 atoms, 16 k-points): from 31 s (4 steps) to 1.7 min (9 steps) on 16 vCPUs (AMD EPYC), summing to 17 min.", "Together these used 14 vCPU-hours.", "Its runs, timed or not, include those on the perfect crystal, but not any shared ones behind its elements' energies and its competing phases."]}}